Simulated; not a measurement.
{"material": "amorphous Si₀.₈Pr₀.₂O₁.₉ on GaN", "family": "amorphous insulators on GaN and silicon carbide", "design": {"channel": "GaN", "host": "Si", "guest": "Pr", "share": 0.2, "nitrogen": 0}, "what": "one periodic stack of amorphous Si₀.₈Pr₀.₂O₁.₉ and GaN(0001), with two interfaces", "formula": "Ga120Pr8H18N120O85Si32", "method": "Quenched from the melt with the learned potential PET-MAD, and partly relaxed in r²SCAN (our DFT code) with the channel's inner planes held. The barriers use this stack's line-up, HSE06 edges for the channel, and dielectric-dependent PBE0 edges for the vibrating glass. The channel is two mirrored halves, whose backs are capped with hydrogen and face each other across a gap.", "check_against_measurements": {"summary": "Barriers for holes were compared with 18 photoemission values from three groups, mostly of simple oxides on GaN. A change of insulator within one group's values was 0.63 eV off, against 1.03 eV for predicting no change, but among the metal oxides alone it was hardly better than predicting no change. Barriers for electrons failed the same check (1.6 eV off, no better than no change), and oxynitrides, the interface's own dipole and the other properties are unchecked.", "properties": {"barrier for holes": {"bar": "missed, with an error in a change of 0.63 eV, where 0.5 was allowed and predicting no change gives 1.03", "least_change_taken_as_resolved": "0.65 eV"}}, "failed": {"barrier for electrons": "an error in a change of 1.63 eV, against a bar of 0.50 and 1.60 for predicting no change"}}, "known_limit": "Against 12 measured cases on GaN and SiC, ten of this method's conduction edges were within about 0.8 eV, as often high as low. MgO's was about 3 eV too low, and that of an oxide of Al and Ti 1.5 eV too high. So a change in the barrier for electrons between insulators was no better than predicting none. Where our DFT code holds a lanthanide's 4f shell in the core, it uses pslibrary's PAW files with an added f projector. That projector was set by agreement with VASP, so a repeat in VASP isn't wholly independent.", "caveats": ["The learned potential treated Pr as La. DFT has Pr with its 4f shell in the core, so the edges leave out any 4f levels.", "By our own rule, a cell is partly crystallised if its cations' strongest Bragg peak is over half a perfect crystal's. Glassy ones have 0.15 to 0.4 of it, and some lie between.", "The hybrid's gaps of these glasses can miss those of real films by about 2 eV either way. Silica's is 9.9 eV against a measured 8.9 (Afanas'ev and Stesmans, 2000), and MgO's barriers on GaN are 2.3 eV for holes and 0.1 for electrons, against a measured 1.2 and 2.8 (Supardan and colleagues, 2019)."], "against_photoemission": "This very pair wasn't compared. In the check's SiO₂ on GaN, the barrier for holes is within 0.1 eV of the median of 2 series of measurements (whose values span 1.2 eV). This design may miss by another amount.", "quench_ps": 13.8, "partly_crystallised": false, "strongest_bragg_peak_of_the_cations": 0.244, "barriers_ev": {"electrons": 2.731, "holes": 2.187}, "r2scan_gap_at_one_k_point_ev": 2.084, "largest_force_left_ev_angstrom": 0.204, "structure_from_learned_potential": {"lattice_angstrom": [[9.567, 5.524, 0.0], [-9.567, 5.524, 0.0], [0.0, 0.0, 48.078]], "sites_fractional": [["Ga", 0.0028, 0.5067, 0.5823], ["Ga", 0.1673, 0.8366, 0.5815], ["Ga", 0.0009, 0.0009, 0.5852], ["Ga", 0.1684, 0.3367, 0.5849], ["Ga", 0.3341, 0.6715, 0.5824], ["Ga", 0.3289, 0.167, 0.5828], ["Ga", 0.5024, 0.5013, 0.5848], ["Ga", 0.6651, 0.8367, 0.585], ["Ga", 0.5007, 0.0038, 0.581], ["Ga", 0.6639, 0.3308, 0.5815], ["Ga", 0.8358, 0.6717, 0.5845], ["Ga", 0.8371, 0.1771, 0.5848], ["N", 0.1681, 0.6701, 0.5692], ["N", 0.333, 0.0037, 0.5694], ["N", 0.1632, 0.1691, 0.5707], ["N", 0.3358, 0.5033, 0.5716], ["N", 0.5009, 0.8352, 0.5687], ["N", 0.499, 0.3344, 0.5694], ["N", 0.6674, 0.67, 0.5717], ["N", 0.8343, 0.0059, 0.5727], ["N", 0.67, 0.1692, 0.5693], ["N", 0.8312, 0.5011, 0.5709], ["N", 0.9998, 0.8362, 0.569], ["N", 0.0046, 0.3395, 0.5702], ["Ga", 0.1671, 0.6671, 0.529], ["Ga", 0.3332, 0.0006, 0.5291], ["Ga", 0.1656, 0.1666, 0.53], ["Ga", 0.3337, 0.5, 0.5303], ["Ga", 0.5005, 0.8332, 0.5291], ["Ga", 0.4995, 0.3336, 0.5293], ["Ga", 0.6667, 0.6672, 0.5305], ["Ga", 0.8336, 0.0008, 0.5309], ["Ga", 0.6677, 0.167, 0.5291], ["Ga", 0.8331, 0.5007, 0.5298], ["Ga", 0.9995, 0.8339, 0.5293], ["Ga", 0.0008, 0.3337, 0.5298], ["N", 0.0, 0.5, 0.5162], ["N", 0.1667, 0.8333, 0.5162], ["N", 0.0, 0.0, 0.5162], ["N", 0.1667, 0.3333, 0.5162], ["N", 0.3333, 0.6667, 0.5162], ["N", 0.3333, 0.1667, 0.5162], ["N", 0.5, 0.5, 0.5162], ["N", 0.6667, 0.8333, 0.5162], ["N", 0.5, 0.0, 0.5162], ["N", 0.6667, 0.3333, 0.5162], ["N", 0.8333, 0.6667, 0.5162], ["N", 0.8333, 0.1667, 0.5162], ["Ga", 0.0, 0.5, 0.4755], ["Ga", 0.1667, 0.8333, 0.4755], ["Ga", 0.0, 0.0, 0.4755], ["Ga", 0.1667, 0.3333, 0.4755], ["Ga", 0.3333, 0.6667, 0.4755], ["Ga", 0.3333, 0.1667, 0.4755], ["Ga", 0.5, 0.5, 0.4755], ["Ga", 0.6667, 0.8333, 0.4755], ["Ga", 0.5, 0.0, 0.4755], ["Ga", 0.6667, 0.3333, 0.4755], ["Ga", 0.8333, 0.6667, 0.4755], ["Ga", 0.8333, 0.1667, 0.4755], ["N", 0.1667, 0.6667, 0.4622], ["N", 0.3333, 1.0, 0.4622], ["N", 0.1667, 0.1667, 0.4622], ["N", 0.3333, 0.5, 0.4622], ["N", 0.5, 0.8333, 0.4622], ["N", 0.5, 0.3333, 0.4622], ["N", 0.6667, 0.6667, 0.4622], ["N", 0.8333, 1.0, 0.4622], ["N", 0.6667, 0.1667, 0.4622], ["N", 0.8333, 0.5, 0.4622], ["N", 0.0, 0.8333, 0.4622], ["N", 1.0, 0.3333, 0.4622], ["Ga", 0.1667, 0.6667, 0.4215], ["Ga", 0.3333, 1.0, 0.4215], ["Ga", 0.1667, 0.1667, 0.4215], ["Ga", 0.3333, 0.5, 0.4215], ["Ga", 0.5, 0.8333, 0.4215], ["Ga", 0.5, 0.3333, 0.4215], ["Ga", 0.6667, 0.6667, 0.4215], ["Ga", 0.8333, 1.0, 0.4215], ["Ga", 0.6667, 0.1667, 0.4215], ["Ga", 0.8333, 0.5, 0.4215], ["Ga", 0.0, 0.8333, 0.4215], ["Ga", 1.0, 0.3333, 0.4215], ["N", 0.0, 0.5, 0.4082], ["N", 0.1667, 0.8333, 0.4082], ["N", 0.0, 0.0, 0.4082], ["N", 0.1667, 0.3333, 0.4082], ["N", 0.3333, 0.6667, 0.4082], ["N", 0.3333, 0.1667, 0.4082], ["N", 0.5, 0.5, 0.4082], ["N", 0.6667, 0.8333, 0.4082], ["N", 0.5, 0.0, 0.4082], ["N", 0.6667, 0.3333, 0.4082], ["N", 0.8333, 0.6667, 0.4082], ["N", 0.8333, 0.1667, 0.4082], ["Ga", 0.0, 0.5, 0.3675], ["Ga", 0.1667, 0.8333, 0.3675], ["Ga", 0.0, 0.0, 0.3675], ["Ga", 0.1667, 0.3333, 0.3675], ["Ga", 0.3333, 0.6667, 0.3675], ["Ga", 0.3333, 0.1667, 0.3675], ["Ga", 0.5, 0.5, 0.3675], ["Ga", 0.6667, 0.8333, 0.3675], ["Ga", 0.5, 0.0, 0.3675], ["Ga", 0.6667, 0.3333, 0.3675], ["Ga", 0.8333, 0.6667, 0.3675], ["Ga", 0.8333, 0.1667, 0.3675], ["N", 0.1667, 0.6667, 0.3542], ["N", 0.3333, 1.0, 0.3542], ["N", 0.1667, 0.1667, 0.3542], ["N", 0.3333, 0.5, 0.3542], ["N", 0.5, 0.8333, 0.3542], ["N", 0.5, 0.3333, 0.3542], ["N", 0.6667, 0.6667, 0.3542], ["N", 0.8333, 1.0, 0.3542], ["N", 0.6667, 0.1667, 0.3542], ["N", 0.8333, 0.5, 0.3542], ["N", 0.0, 0.8333, 0.3542], ["N", 1.0, 0.3333, 0.3542], ["H", 0.3333, 1.0, 0.333], ["H", 0.1667, 0.1667, 0.333], ["H", 0.3333, 0.5, 0.333], ["H", 0.5, 0.8333, 0.333], ["H", 0.6667, 0.6667, 0.333], ["H", 0.6667, 0.1667, 0.333], ["H", 0.8333, 0.5, 0.333], ["H", 0.0, 0.8333, 0.333], ["H", 1.0, 0.3333, 0.333], ["Ga", 0.0018, 0.5004, 0.9983], ["Ga", 0.1746, 0.8395, 0.0007], ["Ga", 0.9988, 0.0042, 0.0006], ["Ga", 0.1802, 0.3256, 0.0005], ["Ga", 0.3329, 0.659, 0.0021], ["Ga", 0.3315, 0.1754, 0.0028], ["Ga", 0.5068, 0.499, 0.9981], ["Ga", 0.6588, 0.831, 0.9986], ["Ga", 0.504, 0.0058, 0.0014], ["Ga", 0.6735, 0.3324, 0.0003], ["Ga", 0.8435, 0.6707, 0.9992], ["Ga", 0.8363, 0.1633, 0.0015], ["N", 0.1678, 0.6666, 0.0129], ["N", 0.3386, 0.0093, 0.0138], ["N", 0.1619, 0.1592, 0.0168], ["N", 0.3396, 0.4948, 0.0145], ["N", 0.4966, 0.8334, 0.0136], ["N", 0.5077, 0.3347, 0.0133], ["N", 0.672, 0.6687, 0.011], ["N", 0.8265, 0.9924, 0.0135], ["N", 0.6745, 0.1684, 0.0151], ["N", 0.8374, 0.5025, 0.0131], ["N", 0.0051, 0.839, 0.0127], ["N", 0.0094, 0.3338, 0.0105], ["Ga", 0.1665, 0.6665, 0.0538], ["Ga", 0.3342, 0.0014, 0.0543], ["Ga", 0.1658, 0.1656, 0.0558], ["Ga", 0.3344, 0.4988, 0.0544], ["Ga", 0.5002, 0.8337, 0.0541], ["Ga", 0.5016, 0.3342, 0.054], ["Ga", 0.6673, 0.6668, 0.0529], ["Ga", 0.832, 0.9984, 0.0541], ["Ga", 0.6676, 0.1671, 0.0547], ["Ga", 0.8338, 0.5004, 0.0537], ["Ga", 0.0007, 0.8345, 0.0537], ["Ga", 0.0018, 0.334, 0.0532], ["N", 0.0, 0.5, 0.0673], ["N", 0.1667, 0.8333, 0.0673], ["N", 0.0, 0.0, 0.0673], ["N", 0.1667, 0.3333, 0.0673], ["N", 0.3333, 0.6667, 0.0673], ["N", 0.3333, 0.1667, 0.0673], ["N", 0.5, 0.5, 0.0673], ["N", 0.6667, 0.8333, 0.0673], ["N", 0.5, 0.0, 0.0673], ["N", 0.6667, 0.3333, 0.0673], ["N", 0.8333, 0.6667, 0.0673], ["N", 0.8333, 0.1667, 0.0673], ["Ga", 0.0, 0.5, 0.108], ["Ga", 0.1667, 0.8333, 0.108], ["Ga", 0.0, 0.0, 0.108], ["Ga", 0.1667, 0.3333, 0.108], ["Ga", 0.3333, 0.6667, 0.108], ["Ga", 0.3333, 0.1667, 0.108], ["Ga", 0.5, 0.5, 0.108], ["Ga", 0.6667, 0.8333, 0.108], ["Ga", 0.5, 0.0, 0.108], ["Ga", 0.6667, 0.3333, 0.108], ["Ga", 0.8333, 0.6667, 0.108], ["Ga", 0.8333, 0.1667, 0.108], ["N", 0.1667, 0.6667, 0.1214], ["N", 0.3333, 1.0, 0.1214], ["N", 0.1667, 0.1667, 0.1214], ["N", 0.3333, 0.5, 0.1214], ["N", 0.5, 0.8333, 0.1214], ["N", 0.5, 0.3333, 0.1214], ["N", 0.6667, 0.6667, 0.1214], ["N", 0.8333, 1.0, 0.1214], ["N", 0.6667, 0.1667, 0.1214], ["N", 0.8333, 0.5, 0.1214], ["N", 0.0, 0.8333, 0.1214], ["N", 1.0, 0.3333, 0.1214], ["Ga", 0.1667, 0.6667, 0.1621], ["Ga", 0.3333, 1.0, 0.1621], ["Ga", 0.1667, 0.1667, 0.1621], ["Ga", 0.3333, 0.5, 0.1621], ["Ga", 0.5, 0.8333, 0.1621], ["Ga", 0.5, 0.3333, 0.1621], ["Ga", 0.6667, 0.6667, 0.1621], ["Ga", 0.8333, 1.0, 0.1621], ["Ga", 0.6667, 0.1667, 0.1621], ["Ga", 0.8333, 0.5, 0.1621], ["Ga", 0.0, 0.8333, 0.1621], ["Ga", 1.0, 0.3333, 0.1621], ["N", 0.0, 0.5, 0.1754], ["N", 0.1667, 0.8333, 0.1754], ["N", 0.0, 0.0, 0.1754], ["N", 0.1667, 0.3333, 0.1754], ["N", 0.3333, 0.6667, 0.1754], ["N", 0.3333, 0.1667, 0.1754], ["N", 0.5, 0.5, 0.1754], ["N", 0.6667, 0.8333, 0.1754], ["N", 0.5, 0.0, 0.1754], ["N", 0.6667, 0.3333, 0.1754], ["N", 0.8333, 0.6667, 0.1754], ["N", 0.8333, 0.1667, 0.1754], ["Ga", 0.0, 0.5, 0.2161], ["Ga", 0.1667, 0.8333, 0.2161], ["Ga", 0.0, 0.0, 0.2161], ["Ga", 0.1667, 0.3333, 0.2161], ["Ga", 0.3333, 0.6667, 0.2161], ["Ga", 0.3333, 0.1667, 0.2161], ["Ga", 0.5, 0.5, 0.2161], ["Ga", 0.6667, 0.8333, 0.2161], ["Ga", 0.5, 0.0, 0.2161], ["Ga", 0.6667, 0.3333, 0.2161], ["Ga", 0.8333, 0.6667, 0.2161], ["Ga", 0.8333, 0.1667, 0.2161], ["N", 0.1667, 0.6667, 0.2294], ["N", 0.3333, 1.0, 0.2294], ["N", 0.1667, 0.1667, 0.2294], ["N", 0.3333, 0.5, 0.2294], ["N", 0.5, 0.8333, 0.2294], ["N", 0.5, 0.3333, 0.2294], ["N", 0.6667, 0.6667, 0.2294], ["N", 0.8333, 1.0, 0.2294], ["N", 0.6667, 0.1667, 0.2294], ["N", 0.8333, 0.5, 0.2294], ["N", 0.0, 0.8333, 0.2294], ["N", 1.0, 0.3333, 0.2294], ["H", 0.3333, 1.0, 0.2506], ["H", 0.1667, 0.1667, 0.2506], ["H", 0.3333, 0.5, 0.2506], ["H", 0.5, 0.8333, 0.2506], ["H", 0.6667, 0.6667, 0.2506], ["H", 0.6667, 0.1667, 0.2506], ["H", 0.8333, 0.5, 0.2506], ["H", 0.0, 0.8333, 0.2506], ["H", 1.0, 0.3333, 0.2506], ["O", 0.1473, 0.8282, 0.6197], ["Si", 0.3758, 0.5545, 0.6966], ["O", 0.5115, 0.1628, 0.8293], ["O", 0.4561, 0.8535, 0.6637], ["O", 0.684, 0.1589, 0.9184], ["O", 0.8995, 0.8351, 0.886], ["Pr", 0.041, 0.8846, 0.7107], ["O", 0.01, 0.0871, 0.9666], ["O", 0.496, 0.6788, 0.917], ["O", 0.8934, 0.0166, 0.9178], ["Pr", 0.7331, 0.6928, 0.9221], ["Si", 0.2548, 0.8272, 0.8257], ["O", 0.6208, 0.8118, 0.9599], ["O", 0.0808, 0.2371, 0.7309], ["O", 0.337, 0.4091, 0.7122], ["Si", 0.6615, 0.4363, 0.7603], ["Si", 0.4919, 0.8487, 0.6301], ["O", 0.0126, 0.5221, 0.6209], ["Pr", 0.0077, 0.244, 0.8319], ["O", 0.6053, 0.9548, 0.7795], ["Si", 0.9543, 0.6151, 0.9416], ["O", 0.8304, 0.5135, 0.7555], ["O", 0.869, 0.2118, 0.8787], ["O", 0.3422, 0.711, 0.6207], ["O", 0.006, 0.0678, 0.8613], ["O", 0.1684, 0.3415, 0.623], ["O", 0.1446, 0.2472, 0.6762], ["O", 0.3065, 0.6282, 0.7149], ["O", 0.1567, 0.9575, 0.7563], ["O", 0.6734, 0.9344, 0.6954], ["Si", 0.9824, 0.5548, 0.8288], ["O", 0.2716, 0.5171, 0.8818], ["O", 0.5208, 0.2919, 0.664], ["O", 0.9213, 0.3341, 0.7519], ["O", 0.038, 0.4011, 0.6626], ["O", 0.3755, 0.8244, 0.808], ["O", 0.2935, 0.2841, 0.9731], ["Si", 0.4502, 0.8162, 0.78], ["O", 0.331, 0.4116, 0.9228], ["Si", 0.2519, 0.8396, 0.935], ["Si", 0.4553, 0.0759, 0.8582], ["O", 0.1668, 0.8849, 0.8086], ["O", 0.8749, 0.6145, 0.8338], ["O", 0.188, 0.7791, 0.7084], ["Pr", 0.9214, 0.8722, 0.8313], ["O", 0.5353, 0.0388, 0.9644], ["Si", 0.4022, 0.5316, 0.8987], ["O", 0.1034, 0.6032, 0.7499], ["O", 0.8189, 0.0332, 0.8169], ["O", 0.0433, 0.8182, 0.665], ["Si", 0.4763, 0.314, 0.6319], ["Si", 0.9884, 0.0034, 0.8923], ["O", 0.2293, 0.129, 0.7109], ["Si", 0.7618, 0.9802, 0.786], ["Si", 0.9426, 0.1363, 0.9426], ["Si", 0.1977, 0.2554, 0.708], ["O", 0.8083, 0.1376, 0.9613], ["O", 0.7088, 0.327, 0.8777], ["Si", 0.6735, 0.1652, 0.9511], ["O", 0.2099, 0.877, 0.9642], ["Pr", 0.18, 0.7031, 0.657], ["O", 0.0746, 0.0458, 0.8035], ["O", 0.7008, 0.3117, 0.9634], ["Si", 0.0081, 0.834, 0.6325], ["Si", 0.617, 0.6975, 0.7683], ["O", 0.9703, 0.4318, 0.8484], ["Si", 0.1806, 0.0106, 0.7876], ["Si", 0.6477, 0.2646, 0.6538], ["Si", 0.9579, 0.4862, 0.7635], ["Si", 0.5648, 0.9826, 0.6846], ["Si", 0.1651, 0.3697, 0.655], ["O", 0.5074, 0.4653, 0.6225], ["O", 0.1492, 0.0787, 0.9043], ["O", 0.7474, 0.8204, 0.787], ["O", 0.5415, 0.534, 0.8861], ["O", 0.9897, 0.5164, 0.9606], ["O", 0.3216, 0.924, 0.8527], ["O", 0.6236, 0.8313, 0.6224], ["O", 0.4004, 0.1621, 0.8776], ["O", 0.5394, 0.6552, 0.6915], ["O", 0.1064, 0.7022, 0.924], ["Pr", 0.6452, 0.4526, 0.8551], ["O", 0.5713, 0.3442, 0.7351], ["O", 0.8051, 0.3914, 0.6579], ["O", 0.501, 0.9893, 0.6185], ["O", 0.4601, 0.3657, 0.8242], ["O", 0.0754, 0.2921, 0.7868], ["O", 0.3995, 0.2248, 0.9304], ["O", 0.8178, 0.8041, 0.7027], ["O", 0.0303, 0.2891, 0.9303], ["O", 0.3521, 0.6184, 0.9661], ["O", 0.3555, 0.8149, 0.754], ["O", 0.0104, 0.9746, 0.6227], ["Si", 0.4766, 0.2534, 0.8069], ["O", 0.6109, 0.2864, 0.6202], ["Si", 0.6703, 0.7924, 0.7057], ["O", 0.2993, 0.9649, 0.9132], ["Si", 0.4629, 0.7369, 0.9457], ["O", 0.6172, 0.3298, 0.7875], ["O", 0.8677, 0.696, 0.6219], ["O", 0.2987, 0.5173, 0.6664], ["O", 0.8429, 0.5573, 0.9165], ["O", 0.3839, 0.8158, 0.9345], ["Si", 0.7176, 0.1898, 0.8853], ["Pr", 0.0431, 0.4426, 0.8977], ["Pr", 0.4076, 0.1175, 0.7342], ["O", 0.4729, 0.681, 0.7816], ["O", 0.8645, 0.0749, 0.7614], ["O", 0.6398, 0.127, 0.6666], ["O", 0.1412, 0.6768, 0.8363], ["O", 0.6273, 0.767, 0.7387], ["O", 0.3465, 0.1411, 0.7874], ["O", 0.9734, 0.4988, 0.797], ["Si", 0.9223, 0.3801, 0.639], ["O", 0.8905, 0.6969, 0.9608], ["O", 0.5378, 0.4828, 0.9591], ["Si", 0.3089, 0.1105, 0.9064], ["O", 0.3347, 0.1857, 0.6209], ["Si", 0.3941, 0.3537, 0.9458], ["Si", 0.2384, 0.7081, 0.7314], ["Si", 0.9934, 0.2376, 0.7582], ["O", 0.6276, 0.5593, 0.7696], ["O", 0.5806, 0.0579, 0.8706], ["O", 0.8487, 0.2389, 0.6213], ["O", 0.4833, 0.0038, 0.7093]]}, "structure_after_r2scan": {"lattice_angstrom": [[9.567, 5.524, 0.0], [-9.567, 5.524, 0.0], [0.0, 0.0, 48.078]], "sites_fractional": [["Ga", 0.9995, 0.5047, 0.582], ["Ga", 0.166, 0.8338, 0.5819], ["Ga", 0.0001, 0.9982, 0.5854], ["Ga", 0.1658, 0.3327, 0.5849], ["Ga", 0.3312, 0.6679, 0.5825], ["Ga", 0.3284, 0.1651, 0.5832], ["Ga", 0.5016, 0.4989, 0.585], ["Ga", 0.6621, 0.834, 0.5855], ["Ga", 0.4987, 0.0009, 0.5811], ["Ga", 0.6628, 0.3286, 0.582], ["Ga", 0.8336, 0.6694, 0.5844], ["Ga", 0.8367, 0.1755, 0.5854], ["N", 0.1661, 0.6674, 0.5692], ["N", 0.3315, 0.0016, 0.5696], ["N", 0.1628, 0.1665, 0.5707], ["N", 0.3341, 0.5, 0.5718], ["N", 0.4984, 0.8322, 0.5688], ["N", 0.4986, 0.3321, 0.5696], ["N", 0.6654, 0.6685, 0.5717], ["N", 0.8327, 0.0035, 0.5732], ["N", 0.6691, 0.167, 0.5698], ["N", 0.8282, 0.4989, 0.5707], ["N", 0.9989, 0.8339, 0.569], ["N", 0.0029, 0.3377, 0.5703], ["Ga", 0.1669, 0.667, 0.529], ["Ga", 0.3328, 0.0004, 0.5293], ["Ga", 0.1656, 0.1663, 0.5301], ["Ga", 0.3335, 0.4996, 0.5304], ["Ga", 0.5003, 0.8329, 0.5291], ["Ga", 0.4996, 0.3333, 0.5295], ["Ga", 0.6665, 0.6671, 0.5306], ["Ga", 0.8333, 0.0005, 0.5311], ["Ga", 0.6677, 0.1668, 0.5294], ["Ga", 0.8324, 0.5004, 0.5297], ["Ga", 0.9996, 0.8337, 0.5294], ["Ga", 0.0007, 0.3335, 0.5299], ["N", 0.0, 0.5, 0.5162], ["N", 0.1667, 0.8333, 0.5162], ["N", 0.0, 0.0, 0.5162], ["N", 0.1667, 0.3333, 0.5162], ["N", 0.3333, 0.6667, 0.5162], ["N", 0.3333, 0.1667, 0.5162], ["N", 0.5, 0.5, 0.5162], ["N", 0.6667, 0.8333, 0.5162], ["N", 0.5, 0.0, 0.5162], ["N", 0.6667, 0.3333, 0.5162], ["N", 0.8333, 0.6667, 0.5162], ["N", 0.8333, 0.1667, 0.5162], ["Ga", 0.0, 0.5, 0.4755], ["Ga", 0.1667, 0.8333, 0.4755], ["Ga", 0.0, 0.0, 0.4755], ["Ga", 0.1667, 0.3333, 0.4755], ["Ga", 0.3333, 0.6667, 0.4755], ["Ga", 0.3333, 0.1667, 0.4755], ["Ga", 0.5, 0.5, 0.4755], ["Ga", 0.6667, 0.8333, 0.4755], ["Ga", 0.5, 0.0, 0.4755], ["Ga", 0.6667, 0.3333, 0.4755], ["Ga", 0.8333, 0.6667, 0.4755], ["Ga", 0.8333, 0.1667, 0.4755], ["N", 0.1667, 0.6667, 0.4622], ["N", 0.3333, 1.0, 0.4622], ["N", 0.1667, 0.1667, 0.4622], ["N", 0.3333, 0.5, 0.4622], ["N", 0.5, 0.8333, 0.4622], ["N", 0.5, 0.3333, 0.4622], ["N", 0.6667, 0.6667, 0.4622], ["N", 0.8333, 1.0, 0.4622], ["N", 0.6667, 0.1667, 0.4622], ["N", 0.8333, 0.5, 0.4622], ["N", 0.0, 0.8333, 0.4622], ["N", 1.0, 0.3333, 0.4622], ["Ga", 0.1667, 0.6667, 0.4215], ["Ga", 0.3333, 1.0, 0.4215], ["Ga", 0.1667, 0.1667, 0.4215], ["Ga", 0.3333, 0.5, 0.4215], ["Ga", 0.5, 0.8333, 0.4215], ["Ga", 0.5, 0.3333, 0.4215], ["Ga", 0.6667, 0.6667, 0.4215], ["Ga", 0.8333, 1.0, 0.4215], ["Ga", 0.6667, 0.1667, 0.4215], ["Ga", 0.8333, 0.5, 0.4215], ["Ga", 0.0, 0.8333, 0.4215], ["Ga", 1.0, 0.3333, 0.4215], ["N", 0.0, 0.5, 0.4082], ["N", 0.1667, 0.8333, 0.4082], ["N", 0.0, 0.0, 0.4082], ["N", 0.1667, 0.3333, 0.4082], ["N", 0.3333, 0.6667, 0.4082], ["N", 0.3333, 0.1667, 0.4082], ["N", 0.5, 0.5, 0.4082], ["N", 0.6667, 0.8333, 0.4082], ["N", 0.5, 0.0, 0.4082], ["N", 0.6667, 0.3333, 0.4082], ["N", 0.8333, 0.6667, 0.4082], ["N", 0.8333, 0.1667, 0.4082], ["Ga", 0.0, 0.5, 0.3675], ["Ga", 0.1667, 0.8333, 0.3675], ["Ga", 0.0, 0.0, 0.3675], ["Ga", 0.1667, 0.3333, 0.3675], ["Ga", 0.3333, 0.6667, 0.3675], ["Ga", 0.3333, 0.1667, 0.3675], ["Ga", 0.5, 0.5, 0.3675], ["Ga", 0.6667, 0.8333, 0.3675], ["Ga", 0.5, 0.0, 0.3675], ["Ga", 0.6667, 0.3333, 0.3675], ["Ga", 0.8333, 0.6667, 0.3675], ["Ga", 0.8333, 0.1667, 0.3675], ["N", 0.1667, 0.6667, 0.3542], ["N", 0.3333, 1.0, 0.3542], ["N", 0.1667, 0.1667, 0.3542], ["N", 0.3333, 0.5, 0.3542], ["N", 0.5, 0.8333, 0.3542], ["N", 0.5, 0.3333, 0.3542], ["N", 0.6667, 0.6667, 0.3542], ["N", 0.8333, 1.0, 0.3542], ["N", 0.6667, 0.1667, 0.3542], ["N", 0.8333, 0.5, 0.3542], ["N", 0.0, 0.8333, 0.3542], ["N", 1.0, 0.3333, 0.3542], ["H", 0.3333, 1.0, 0.333], ["H", 0.1667, 0.1667, 0.333], ["H", 0.3333, 0.5, 0.333], ["H", 0.5, 0.8333, 0.333], ["H", 0.6667, 0.6667, 0.333], ["H", 0.6667, 0.1667, 0.333], ["H", 0.8333, 0.5, 0.333], ["H", 0.0, 0.8333, 0.333], ["H", 1.0, 0.3333, 0.333], ["Ga", 0.0003, 0.5023, 0.9992], ["Ga", 0.174, 0.8402, 0.0004], ["Ga", 0.0006, 0.0105, 0.0006], ["Ga", 0.1683, 0.315, 0.9981], ["Ga", 0.3298, 0.6554, 0.002], ["Ga", 0.3335, 0.1737, 0.0022], ["Ga", 0.5025, 0.4949, 0.9973], ["Ga", 0.6564, 0.8289, 0.9981], ["Ga", 0.5024, 0.0042, 0.0016], ["Ga", 0.6721, 0.3328, 0.0001], ["Ga", 0.8404, 0.6717, 0.9991], ["Ga", 0.8345, 0.165, 0.001], ["N", 0.1678, 0.6682, 0.0131], ["N", 0.3379, 0.0078, 0.014], ["N", 0.1647, 0.1598, 0.0167], ["N", 0.3329, 0.4872, 0.0132], ["N", 0.4952, 0.831, 0.0134], ["N", 0.5074, 0.335, 0.0133], ["N", 0.6678, 0.6666, 0.0107], ["N", 0.8253, 0.9927, 0.0126], ["N", 0.6726, 0.1682, 0.015], ["N", 0.8349, 0.5037, 0.0132], ["N", 0.0039, 0.8408, 0.0121], ["N", 0.0054, 0.3348, 0.0111], ["Ga", 0.1667, 0.6668, 0.0539], ["Ga", 0.3341, 0.0015, 0.0543], ["Ga", 0.1664, 0.1663, 0.0557], ["Ga", 0.3333, 0.4968, 0.0536], ["Ga", 0.4998, 0.8333, 0.054], ["Ga", 0.5016, 0.3343, 0.0538], ["Ga", 0.6664, 0.6663, 0.0528], ["Ga", 0.8317, 0.9984, 0.0538], ["Ga", 0.6675, 0.1673, 0.0547], ["Ga", 0.8332, 0.5004, 0.0537], ["Ga", 0.0006, 0.8348, 0.0534], ["Ga", 0.0017, 0.3342, 0.0531], ["N", 0.0, 0.5, 0.0673], ["N", 0.1667, 0.8333, 0.0673], ["N", 0.0, 0.0, 0.0673], ["N", 0.1667, 0.3333, 0.0673], ["N", 0.3333, 0.6667, 0.0673], ["N", 0.3333, 0.1667, 0.0673], ["N", 0.5, 0.5, 0.0673], ["N", 0.6667, 0.8333, 0.0673], ["N", 0.5, 0.0, 0.0673], ["N", 0.6667, 0.3333, 0.0673], ["N", 0.8333, 0.6667, 0.0673], ["N", 0.8333, 0.1667, 0.0673], ["Ga", 0.0, 0.5, 0.108], ["Ga", 0.1667, 0.8333, 0.108], ["Ga", 0.0, 0.0, 0.108], ["Ga", 0.1667, 0.3333, 0.108], ["Ga", 0.3333, 0.6667, 0.108], ["Ga", 0.3333, 0.1667, 0.108], ["Ga", 0.5, 0.5, 0.108], ["Ga", 0.6667, 0.8333, 0.108], ["Ga", 0.5, 0.0, 0.108], ["Ga", 0.6667, 0.3333, 0.108], ["Ga", 0.8333, 0.6667, 0.108], ["Ga", 0.8333, 0.1667, 0.108], ["N", 0.1667, 0.6667, 0.1214], ["N", 0.3333, 1.0, 0.1214], ["N", 0.1667, 0.1667, 0.1214], ["N", 0.3333, 0.5, 0.1214], ["N", 0.5, 0.8333, 0.1214], ["N", 0.5, 0.3333, 0.1214], ["N", 0.6667, 0.6667, 0.1214], ["N", 0.8333, 1.0, 0.1214], ["N", 0.6667, 0.1667, 0.1214], ["N", 0.8333, 0.5, 0.1214], ["N", 0.0, 0.8333, 0.1214], ["N", 1.0, 0.3333, 0.1214], ["Ga", 0.1667, 0.6667, 0.1621], ["Ga", 0.3333, 1.0, 0.1621], ["Ga", 0.1667, 0.1667, 0.1621], ["Ga", 0.3333, 0.5, 0.1621], ["Ga", 0.5, 0.8333, 0.1621], ["Ga", 0.5, 0.3333, 0.1621], ["Ga", 0.6667, 0.6667, 0.1621], ["Ga", 0.8333, 1.0, 0.1621], ["Ga", 0.6667, 0.1667, 0.1621], ["Ga", 0.8333, 0.5, 0.1621], ["Ga", 0.0, 0.8333, 0.1621], ["Ga", 1.0, 0.3333, 0.1621], ["N", 0.0, 0.5, 0.1754], ["N", 0.1667, 0.8333, 0.1754], ["N", 0.0, 0.0, 0.1754], ["N", 0.1667, 0.3333, 0.1754], ["N", 0.3333, 0.6667, 0.1754], ["N", 0.3333, 0.1667, 0.1754], ["N", 0.5, 0.5, 0.1754], ["N", 0.6667, 0.8333, 0.1754], ["N", 0.5, 0.0, 0.1754], ["N", 0.6667, 0.3333, 0.1754], ["N", 0.8333, 0.6667, 0.1754], ["N", 0.8333, 0.1667, 0.1754], ["Ga", 0.0, 0.5, 0.2161], ["Ga", 0.1667, 0.8333, 0.2161], ["Ga", 0.0, 0.0, 0.2161], ["Ga", 0.1667, 0.3333, 0.2161], ["Ga", 0.3333, 0.6667, 0.2161], ["Ga", 0.3333, 0.1667, 0.2161], ["Ga", 0.5, 0.5, 0.2161], ["Ga", 0.6667, 0.8333, 0.2161], ["Ga", 0.5, 0.0, 0.2161], ["Ga", 0.6667, 0.3333, 0.2161], ["Ga", 0.8333, 0.6667, 0.2161], ["Ga", 0.8333, 0.1667, 0.2161], ["N", 0.1667, 0.6667, 0.2294], ["N", 0.3333, 1.0, 0.2294], ["N", 0.1667, 0.1667, 0.2294], ["N", 0.3333, 0.5, 0.2294], ["N", 0.5, 0.8333, 0.2294], ["N", 0.5, 0.3333, 0.2294], ["N", 0.6667, 0.6667, 0.2294], ["N", 0.8333, 1.0, 0.2294], ["N", 0.6667, 0.1667, 0.2294], ["N", 0.8333, 0.5, 0.2294], ["N", 0.0, 0.8333, 0.2294], ["N", 1.0, 0.3333, 0.2294], ["H", 0.3333, 1.0, 0.2506], ["H", 0.1667, 0.1667, 0.2506], ["H", 0.3333, 0.5, 0.2506], ["H", 0.5, 0.8333, 0.2506], ["H", 0.6667, 0.6667, 0.2506], ["H", 0.6667, 0.1667, 0.2506], ["H", 0.8333, 0.5, 0.2506], ["H", 0.0, 0.8333, 0.2506], ["H", 1.0, 0.3333, 0.2506], ["O", 0.1438, 0.8211, 0.62], ["Si", 0.3521, 0.5196, 0.6983], ["O", 0.4987, 0.1617, 0.8255], ["O", 0.4393, 0.8459, 0.6637], ["O", 0.6647, 0.1504, 0.9176], ["O", 0.8846, 0.837, 0.8904], ["Pr", 0.0138, 0.854, 0.7112], ["O", 0.0258, 0.1454, 0.9703], ["O", 0.4849, 0.6721, 0.917], ["O", 0.9084, 0.0409, 0.9208], ["Pr", 0.7127, 0.6725, 0.9225], ["Si", 0.2414, 0.8052, 0.822], ["O", 0.6166, 0.806, 0.9592], ["O", 0.0279, 0.1965, 0.733], ["O", 0.2876, 0.3721, 0.7154], ["Si", 0.6491, 0.4213, 0.7543], ["Si", 0.4824, 0.8425, 0.6305], ["O", 0.9973, 0.5219, 0.6204], ["Pr", 0.9791, 0.2314, 0.8349], ["O", 0.5552, 0.8996, 0.7887], ["Si", 0.9516, 0.6219, 0.9423], ["O", 0.8162, 0.4913, 0.7484], ["O", 0.8573, 0.2173, 0.8784], ["O", 0.3341, 0.703, 0.6209], ["O", 0.9932, 0.064, 0.8632], ["O", 0.1558, 0.324, 0.623], ["O", 0.0914, 0.2315, 0.6775], ["O", 0.27, 0.5996, 0.7088], ["O", 0.1343, 0.9514, 0.7537], ["O", 0.6366, 0.9102, 0.6987], ["Si", 0.9471, 0.5553, 0.8273], ["O", 0.2499, 0.5151, 0.8839], ["O", 0.5195, 0.2889, 0.6647], ["O", 0.8817, 0.2995, 0.758], ["O", 0.0553, 0.4267, 0.6605], ["O", 0.3105, 0.7161, 0.8107], ["O", 0.3019, 0.2684, 0.9714], ["Si", 0.4086, 0.7513, 0.7832], ["O", 0.3182, 0.4034, 0.9238], ["Si", 0.2503, 0.8428, 0.9348], ["Si", 0.4462, 0.0666, 0.8536], ["O", 0.2412, 0.8909, 0.7954], ["O", 0.8211, 0.5875, 0.8351], ["O", 0.1604, 0.7513, 0.7107], ["Pr", 0.8905, 0.8536, 0.8353], ["O", 0.5286, 0.0347, 0.9644], ["Si", 0.3805, 0.524, 0.8997], ["O", 0.082, 0.5542, 0.7486], ["O", 0.7941, 0.0074, 0.8212], ["O", 0.0364, 0.8073, 0.665], ["Si", 0.4799, 0.3132, 0.6325], ["Si", 0.9835, 0.0066, 0.8946], ["O", 0.178, 0.1, 0.7075], ["Si", 0.7203, 0.9444, 0.7916], ["Si", 0.9474, 0.1673, 0.9431], ["Si", 0.142, 0.2243, 0.7088], ["O", 0.8021, 0.1453, 0.9607], ["O", 0.7014, 0.3317, 0.8782], ["Si", 0.6625, 0.1636, 0.9504], ["O", 0.2084, 0.8826, 0.9638], ["Pr", 0.1739, 0.6956, 0.6579], ["O", 0.0695, 0.982, 0.8078], ["O", 0.6866, 0.3095, 0.9627], ["Si", 0.0058, 0.8292, 0.6326], ["Si", 0.6041, 0.6749, 0.7702], ["O", 0.9699, 0.4462, 0.8459], ["Si", 0.1796, 0.9898, 0.7852], ["Si", 0.645, 0.2571, 0.6555], ["Si", 0.9318, 0.462, 0.7628], ["Si", 0.5405, 0.9705, 0.6865], ["Si", 0.156, 0.357, 0.6548], ["O", 0.51, 0.4631, 0.6224], ["O", 0.1482, 0.0764, 0.9042], ["O", 0.7197, 0.7909, 0.7926], ["O", 0.516, 0.5222, 0.8856], ["O", 0.9877, 0.5287, 0.9623], ["O", 0.3266, 0.9091, 0.8473], ["O", 0.6147, 0.8259, 0.6228], ["O", 0.3843, 0.148, 0.8731], ["O", 0.5162, 0.6253, 0.6994], ["O", 0.1019, 0.7082, 0.9239], ["Pr", 0.5985, 0.4255, 0.8543], ["O", 0.5527, 0.3428, 0.7287], ["O", 0.8043, 0.3796, 0.6604], ["O", 0.4936, 0.9834, 0.6185], ["O", 0.4537, 0.3658, 0.8173], ["O", 0.0403, 0.2449, 0.7896], ["O", 0.4091, 0.2317, 0.9252], ["O", 0.7924, 0.7897, 0.7039], ["O", 0.0192, 0.3167, 0.9296], ["O", 0.3462, 0.6168, 0.9658], ["O", 0.3334, 0.7572, 0.7546], ["O", 0.0144, 0.9729, 0.6227], ["Si", 0.4656, 0.2477, 0.8011], ["O", 0.616, 0.2867, 0.6215], ["Si", 0.646, 0.7758, 0.7099], ["O", 0.3006, 0.9641, 0.9118], ["Si", 0.4573, 0.7346, 0.9456], ["O", 0.6, 0.3073, 0.7803], ["O", 0.8623, 0.6961, 0.6216], ["O", 0.3079, 0.478, 0.666], ["O", 0.8441, 0.5526, 0.9169], ["O", 0.3791, 0.8141, 0.9343], ["Si", 0.7038, 0.1916, 0.885], ["Pr", 0.0159, 0.459, 0.8956], ["Pr", 0.3752, 0.1239, 0.7299], ["O", 0.4498, 0.6288, 0.7822], ["O", 0.8127, 0.0405, 0.7661], ["O", 0.6278, 0.1153, 0.6684], ["O", 0.0844, 0.7106, 0.8334], ["O", 0.6219, 0.7686, 0.7435], ["O", 0.3284, 0.1447, 0.7823], ["O", 0.9422, 0.5081, 0.7952], ["Si", 0.9212, 0.382, 0.6393], ["O", 0.8795, 0.7002, 0.9601], ["O", 0.5357, 0.481, 0.9575], ["Si", 0.3074, 0.1072, 0.9039], ["O", 0.3396, 0.1838, 0.6212], ["Si", 0.3944, 0.3468, 0.9441], ["Si", 0.2128, 0.6713, 0.731], ["Si", 0.9493, 0.1981, 0.7619], ["O", 0.6327, 0.5502, 0.766], ["O", 0.5764, 0.063, 0.8676], ["O", 0.8516, 0.2384, 0.6222], ["O", 0.4489, 0.9933, 0.7089]]}, "definitions": "The barrier for holes is the channel's valence edge less the insulator's, and that for electrons is the insulator's conduction edge less the channel's. By our own rule, the glass's valence edge passes over one filled level for every 20 anions, which in oxides usually puts it 0.2 to 0.7 eV under the highest, and with nitrogen can put it further. Its conduction edge passes over up to as many empty levels that are spread over fewer than ten atoms.", "run_times": ["r²SCAN and HSE06 on the channel's crystal in our DFT code (4 atoms): 11 s on 16 vCPUs (Intel Xeon).", "melt, quench and vibrations of the glass with PET-MAD, 6 runs (116 atoms): 1,604 to 2,336 s each on 4 vCPUs (AMD EPYC).", "r²SCAN relaxation of the glass in our DFT code, 6 runs (116 atoms): 221 to 1,203 s each on 16 vCPUs (Intel Xeon).", "levels of the glass in our DFT code, once with HSE06 and twice with dielectric-dependent PBE0, 6 runs (116 atoms): 194 to 666 s each on 16 vCPUs (AMD EPYC, Intel Xeon).", "melt and quench of the insulator on the channel with PET-MAD, 10 runs (293 atoms): 952 to 1,759 s each on 16 vCPUs (AMD EPYC, Intel Xeon).", "r²SCAN relaxation of the stack in our DFT code, 10 runs (383 atoms): 483 to 1,745 s each on 16 vCPUs (Intel Xeon)."]}